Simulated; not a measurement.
{"formula": "Ge3Se2I2", "space_group": "C2/m", "property": "relaxed structure and formation energy", "method": {"name": "r²SCAN+rVV10", "program": "dft", "known_error": "On layered crystals in our tests, it missed measured formation enthalpies by 0.08 eV per atom and volumes by 1.9% on average. Its competing phases and elements may have used any of our builds. Put on one zero, their energies agreed within 0.13 meV per atom in nine of ten, but about one magnetic run in fifty ended in another state."}, "notes": ["A learned potential took the relaxation's first steps, and DFT finished it. No distortion of lower symmetry was looked for, except any that an order of spins or orbitals brings, so the crystal may be unstable against one.", "The values with spin–orbit coupling rest on a further run, with no atom moved. All the others leave it out.", "The hull is built from a list of measured and predicted phases of these elements, in the same method. Most of those were relaxed by a learned potential and then loosely by DFT, which in a few left the potential's cell as it was.", "A label such as Ge1 counts that element's sites, in the structure's order.", "Our list of phases has no other structure of this formula, so none was compared."], "caution": "Some of these results are doubtful; see the notes after them.", "values": {"formation_energy_eV_per_atom": -0.209, "energy_above_hull_meV_per_atom": 61, "cohesive_energy_eV_per_atom": 3.14, "band_gap_eV": 0.86, "gap_is_direct": false, "least_direct_gap_eV": 0.91, "density_g_per_cm3": 5.22, "volume_Å3_per_atom": 28.64, "magnetic_order": "none", "formation_energy_with_spin_orbit_eV_per_atom": -0.202, "band_gap_with_spin_orbit_eV": 0.81, "least_direct_gap_with_spin_orbit_eV": 0.85, "dimensions_of_bonding": 2, "is_polar": false, "nearest_neighbours_Å": {"Ge–Se": 2.55, "Ge–I": 2.95}, "neighbours": {"Ge1": "4 Se at 2.82 Å and 2 I at 2.95 Å [GeSe₄I₂ octahedron]", "Ge2": "3 Se (1 at 2.55 and 2 at 2.81 Å) and 3 I (2 at 3.04 and 1 at 3.45 Å)", "Se": "5 Ge (1 at 2.55, 2 at 2.81 and 2 at 2.82 Å)", "I": "4 Ge (1 at 2.95, 2 at 3.04 and 1 at 3.45 Å)"}, "shortest_distances_of_other_pairs_Å": {"Ge–Ge": 3.72}, "lowest_mixture_of_other_formulas": [{"formula": "GeSe", "space_group": "R-3m", "share_of_atoms": 0.571, "formation_energy_eV_per_atom": -0.242, "structure_is_from": "Alexandria"}, {"formula": "GeI2", "space_group": "R-3m", "share_of_atoms": 0.429, "formation_energy_eV_per_atom": -0.307, "structure_is_from": "the Materials Project"}], "energy_above_that_mixture_meV_per_atom": 61}, "structure": {"cell": {"a": 13.218, "b": 4.061, "c": 7.563, "beta": 98.97}, "sites": [["Ge", "2a", 0, 0, 0], ["Ge", "4i", 0.2528, 0, 0.7944], ["Se", "4i", 0.3706, 0, 0.096], ["I", "4i", 0.1163, 0, 0.3662]], "relaxed_in": "r²SCAN+rVV10", "before_relaxation": {"source": "a guess, made by putting other elements into a known structure and scaling its cell", "space_group": "C2/m", "cell": {"a": 13.399, "b": 4.117, "c": 7.823, "beta": 99.31}, "sites": [["Ge", "2a", 0, 0, 0], ["Ge", "4i", 0.2452, 0, 0.7855], ["Se", "4i", 0.3678, 0, 0.0845], ["I", "4i", 0.1179, 0, 0.3599]]}}, "notes_on_the_results": {"notes": ["Through its 4 Se and 2 I, Ge1 shares edges with 8 Ge, and corners with 6 Ge (Ge–Se/I–Ge 178 to 180°). Through its 3 Se and 3 I, Ge2 shares edges with 9 Ge, and corners with 3 Ge (Ge–Se/I–Ge 178 to 180°).", "The strongest bonds, judged by their lengths, form layers, and the shortest contact between those is Ge–I at 3.45 Å.", "The formation energy is relative to diamond Ge, trigonal Se and solid I₂.", "The GeSe in the mixture lies 29 meV per atom below a measured form, which is in space group Pnma (COD 1528768).", "No moments survive from a start with parallel spins.", "The band gap is indirect, from the zone-boundary point k = (1, 0, 0) to the zone-boundary point k = (1, 0, −0.5). The least direct gap lies at a point near k = (0.93, 0, 0.05). Here k is in the reciprocal axes of the conventional cell.", "At its size, the gap in r²SCAN+rVV10 is typically 20 to 40% too narrow, by our tests, and can be under half the real one."]}, "run_times": {"relaxation_and_ground_state": ["The learned potential PET-MAD, first guess at the structure, which DFT may not use (7 atoms): 10 s on 4 vCPUs (Intel Xeon).", "r²SCAN+rVV10 single point, 2 runs (7 atoms): 14 s (60 k-points) and 19 s (48 k-points, spin-polarised) on 4 vCPUs (Intel Xeon).", "r²SCAN+rVV10 relaxation, 2 runs (7 atoms): 13 s (96 k-points, 7 steps) and 20 s (200 k-points, 4 steps) on 16 vCPUs (Intel Xeon).", "r²SCAN+rVV10 single point with band energies (7 atoms, 120 k-points, bands at 183 k-points): 15 s on 16 vCPUs (Intel Xeon).", "r²SCAN+rVV10 single point with band energies, 3 runs (7 atoms, 120 k-points): from 18 s (bands at 11 k-points) to 22 s (bands at 22 k-points) on 4 vCPUs (Intel Xeon), summing to 59 s.", "r²SCAN+rVV10+SOC single point with band energies (7 atoms, 60 k-points, bands at 12 k-points): 10 s on 16 vCPUs (Intel Xeon).", "Together these used 22 vCPU-minutes."]}}